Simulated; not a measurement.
{"formula": "TlCu3S3", "space_group": "Pm-3n", "property": "Bader charges", "method": {"name": "r²SCAN, with Bader's analysis of the density", "program": "our DFT code", "known_error": "In our tests on over 100 crystals, our DFT code's and VASP's mean charges of an element differed by 0.01 e in the median, and by about 0.3 e at most, in perchlorates, where our DFT code's match a calculation with all the electrons."}, "notes": ["A Bader charge is not an oxidation state: in a salt it's usually smaller, and in an alloy it also counts how the atoms share the space.", "Our own script averages the atoms' charges, and gives any maximum of the density on a bond between two like atoms of a non-metal or metalloid to those atoms.", "Electrons between the atoms, as in an electride, count as an atom's unless the density has a maximum there.", "The values leave out spin–orbit coupling."], "structure": {"cell": {"a": 6.441}, "sites": [["Tl", "2a", 0, 0, 0], ["Cu", "6c", 0.25, 0, 0.5], ["S", "6d", 0.25, 0.5, 0]], "relaxed_in": "r²SCAN", "starting_structure": "a calculated one from the Alexandria database"}, "values": {"mean_charges_e": {"Tl": 0.68, "Cu": 0.58, "S": -0.8}, "mean_basin_volumes_Å3": {"Tl": 28.1, "Cu": 12.8, "S": 22.3}}, "ground_state": {"method": "r²SCAN", "program": "our DFT code", "energy_above_hull_meV_per_atom": 4, "magnetic_order": "none"}, "run_times": {"this_property": ["Our DFT code, r²SCAN single point with Bader charges (14 atoms, 500 k-points): 33 s on 4 vCPUs (Intel Xeon)."]}}